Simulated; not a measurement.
{"formula": "CoInCrS3", "space_group": "P2_1/m", "property": "lattice thermal conductivity", "of": {"temperature_K": 600}, "method": {"name": "the phonons' Boltzmann equation with three-phonon, four-phonon and isotope scattering but none by electrons or spins, and wave-like tunnelling between branches, on forces from r²SCAN", "program": "The DFT code, phono3py 4.13 and FourPhonon 1.3, with our own scripts for the force constants", "known_error": "In our tests near 300 K, some in PBEsol, crystals that were too anharmonic for this method or had imaginary modes came out at 0.3 to 4 times the measured value."}, "notes": ["The crystal is taken as perfectly ordered, and any mixing of its elements on one kind of site, as in a solid solution, would usually lower the conductivity, and greatly if their masses differ widely.", "The forces are those of the antiferromagnetic state that was calculated, at 0 K. Heat that the spins carry is left out, and so is their scattering of phonons. That scattering would lower the lattice's part, above all where the spins are disordered. In r²SCAN the crystal has no gap, or one of under 0.1 eV. Heat that electrons carry, which is most of a good metal's, is left out, and so is their scattering of phonons. In our test, InAs, InSb and black phosphorus, whose calculated gaps are under 0.1 eV, came within 13% of their measured conductivities. Cu, TiC and θ-TaN came within 15% of the lattice's part in published calculations that have that scattering, but W was 4 times as high. Al was about 2 to 3.5 times as high as published even without it. TiN, HfN, TaC and NbC, which were checked for their high values, were 4 to 9 times as high as published lattice parts.", "The supercells' electrons are smeared by 0.2 eV, which weakens any anomaly that comes from the Fermi surface.", "Wavevectors q are in the reciprocal axes of the conventional cell.", "The remaining notes are on the crystal's structure and ground state.", "Without a U, r²SCAN can turn an insulating sulfide or selenide with moments into a metal, as r²SCAN did GaV₄S₈ in our tests, though most such metals had no gap in HSE06 either.", "r²SCAN can give a metal moments that are too large, or that the real one lacks, and can choose the wrong order.", "r²SCAN puts the magnetic metals Cr, Fe and Co too low in energy beside many of their compounds, so this crystal's energy above the hull may be too high."], "caution": "Some of these results are doubtful; see the notes after them.", "structure": {"cell": {"a": 7.64, "b": 3.528, "c": 9.478, "beta": 111.65}, "sites": [["Co", "2e", 0.0284, 0.25, 0.1025], ["In", "2e", 0.4868, 0.25, 0.7761], ["Cr", "2e", 0.9687, 0.25, 0.6564], ["S", "2e", 0.1673, 0.25, 0.9261], ["S", "2e", 0.2443, 0.25, 0.3342], ["S", "2e", 0.8369, 0.25, 0.3851]], "relaxed_in": "r²SCAN", "starting_structure": "a calculated one from the Alexandria database"}, "values": {"conductivity_W_per_m_K": null}, "ground_state": {"method": "r²SCAN", "program": "dft", "energy_above_hull_meV_per_atom": 153, "magnetic_order": "antiferromagnetic"}, "notes_on_the_results": {"notes": ["The conductivity isn't settled, since at 600 K the calculated widths of its phonons are on average 19.3% of their frequencies, counting none as over 100%, and we trust this perturbation theory only up to 8%. Without four-phonon scattering, whose calculated rates are unsure once they are so high, the mean width would be 7.7%. The fitted force constants give no imaginary phonon.", "The solution itself came to 0.49 W/(m K), as a mean over directions. That and the figures below may be far off, and count as no values. In our tests, crystals that were too anharmonic mostly came out at 0.4 to 0.9 times their measured conductivities, but CuI at 4 times. The force constants were fitted to the forces in 58 randomly displaced supercells, without the long-range forces of Born charges, which need a gap.", "By direction, the solution came to 0.18 W/(m K) along a, 0.89 along b and 0.44 along c, and its principal values are 0.13, 0.44 and 0.89. The lowest lies 1° from the normal to b and c.", "The heat capacity is 2.05 MJ/(m³ K). In displacements as large as classical thermal motion's, the cubic forces are 29% of the harmonic ones. The strongest bonds set that figure, which says little of a loosely held atom. Over all the modes, most of which carry little heat, the phonons' widths are on average 19.3% of their frequencies, and would be 7.7% without four-phonon scattering. Four-phonon collisions make 43% of the scattering of those that carry the heat.", "Half of the heat is carried by phonons below 124 cm⁻¹, and nine tenths below 233, in a spectrum that reaches 370. Half is carried by free paths of over 0.92 nm, in modes that hold 6.6% of the heat capacity. Half is carried by phonons that are faster than 1.7 km/s, and half by those that live longer than 0.56 ps. These medians follow whichever modes still carry the heat, so more scattering can raise them. Those figures are of the mean over directions. In the worst one, half of the heat is carried by modes that hold 0.04% of the heat capacity, and the carriers' velocities have a median component that way of 1.3 km/s, and their lifetimes a median of 1.3 ps. In the best, those are 5.9%, 1.5 km/s and 0.55 ps.", "By frequency, in steps of 50 cm⁻¹ from zero, the shares of the heat are 9, 22, 38, 17, 5 and 6%, with 3% above 300. By branch, counted from the lowest at each wavevector, the first 6 carry 3, 3, 1, 1, 1 and 2%, and the other 30 together 89%.", "These are the 8 modes with the largest shares of the heat on this mesh of 833 wavevectors, each with its number of equivalent wavevectors, its frequency, speed and lifetime, and their joint share: branch 1 at q = (0, 0, 1/7), ×2, 9 cm⁻¹, 2.2 km/s, 9.9 ps, 1.2%; branch 4 at q = (1/7, 0, −1/7), ×2, 25 cm⁻¹, 3.2 km/s, 1.5 ps, 0.5%; branch 2 at q = (0, 1/17, 0), ×2, 15 cm⁻¹, 2.4 km/s, 2.6 ps, 0.4%; branch 11 at q = (1/7, 2/17, −3/7), ×4, 99 cm⁻¹, 4.0 km/s, 0.66 ps, 0.4%; branch 2 at q = (1/7, 0, 0), ×2, 9 cm⁻¹, 1.5 km/s, 4.8 ps, 0.3%; branch 9 at q = (1/7, 5/17, 0), ×4, 100 cm⁻¹, 2.7 km/s, 1.4 ps, 0.3%; branch 1 at q = (0, 1/17, 0), ×2, 11 cm⁻¹, 2.0 km/s, 2.9 ps, 0.3%; branch 11 at q = (0, 2/17, 3/7), ×4, 99 cm⁻¹, 3.8 km/s, 0.60 ps, 0.3%. The modes nearest Γ also stand for the longer waves that the mesh misses, so their shares, and those of the lowest frequencies, depend on the mesh. The four-phonon rates are sampled at random, so the lifetime and share of a mode that is scattered mostly that way can be far off.", "It would be 68% higher without four-phonon scattering, the same with one isotope of each element, and the same by relaxation times, which treat every collision as resisting the flow. Tunnelling between modes gives 43% of it, or 0.21 W/(m K), which is left out of the shares of the heat above. In grains of 100 nm, whose walls scatter every phonon, it is 0.48 W/(m K), or 98% as much. That includes 0.21 W/(m K) of tunnelling, which was calculated again with the walls' scattering added to the modes' widths. Of the heat in those grains, tunnelling aside, half is carried below 124 cm⁻¹ and nine tenths below 235, and the lowest three branches carry 6%. With tunnelling, the conductivity within such a grain is 0.17 W/(m K) along a, 0.88 along b and 0.43 along c. Tunnelling isn't calculated again for the mean values without four-phonon scattering and with one isotope of each element, but is held at 0.21 W/(m K).", "By the fitted force constants, the lowest optical mode at Γ is 23 cm⁻¹, moving the atoms mostly along b, with 100% of its kinetic energy on In; and the lowest mode of the waves that double the cell, at q = (1/2, 0, 0), is 17 cm⁻¹, moving the atoms mostly along b, with 80% of its kinetic energy on In. Under 40 cm⁻¹ the fit can be off by tens of cm⁻¹, and can hide a weak instability. A mode can be low because its atoms are heavy, so these shares needn't show which atom is held most loosely.", "At 600 K its phonons are strongly damped. Heat then also shifts their frequencies, which is left out, and can change the value by a third or more.", "A separate calculation of its harmonic spectrum, by frozen waves, found no imaginary mode at its own wavevectors."]}, "run_times": {"this_property": ["Drawing of randomly displaced supercells: 2 s on 4 vCPUs (Intel Xeon).", "r²SCAN single point, 62 runs (spin-polarised): from 2.4 min (72 atoms, 18 k-points) to 12 min (120 atoms, 14 k-points) on 16 vCPUs, summing to 6.4 h.", "phono3py and FourPhonon, phonon Boltzmann transport with three-phonon scattering and randomly sampled four-phonon processes, after a fit of force constants to given forces (12 atoms, 833 three-phonon q-points): 5.7 min on 16 vCPUs (Intel Xeon).", "Together these used 104 vCPU-hours."]}}